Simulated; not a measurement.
{"material": "amorphous Ta₀.₆Ga₀.₄O₂.₁ on 4H-SiC", "family": "amorphous insulators on GaN and silicon carbide", "design": {"channel": "4H-SiC", "host": "Ta", "guest": "Ga", "share": 0.4, "nitrogen": 0}, "what": "one periodic stack of amorphous Ta₀.₆Ga₀.₄O₂.₁ and 4H-SiC(0001), with two interfaces", "formula": "Ga12Ta18C120H24O75Si120", "method": "Quenched from the melt with the learned potential PET-MAD, and partly relaxed in r²SCAN with the channel's inner planes held. The barriers use this stack's line-up, HSE06 edges for the channel, and dielectric-dependent PBE0 edges for the vibrating glass. The channel is two mirrored halves, whose backs are capped with hydrogen and face each other across a gap.", "check_against_measurements": {"summary": "Barriers for holes were compared with 18 photoemission values from three groups, mostly of simple oxides on GaN. A change of insulator within one group's values was 0.63 eV off, against 1.03 eV for predicting no change, but among the metal oxides alone it was hardly better than predicting no change. Barriers for electrons failed the same check (1.6 eV off, no better than no change), and oxynitrides, the interface's own dipole and the other properties are unchecked.", "properties": {"barrier for holes": {"bar": "missed, with an error in a change of 0.63 eV, where 0.5 was allowed and predicting no change gives 1.03", "least_change_taken_as_resolved": "0.65 eV"}}, "failed": {"barrier for electrons": "an error in a change of 1.63 eV, against a bar of 0.50 and 1.60 for predicting no change"}}, "known_limit": "Against 12 measured cases on GaN and SiC, ten of this method's conduction edges were within about 0.8 eV, as often high as low. MgO's was about 3 eV too low, and that of an oxide of Al and Ti 1.5 eV too high. So a change in the barrier for electrons between insulators was no better than predicting none.", "caveats": ["By our own rule, a cell is partly crystallised if its cations' strongest Bragg peak is over half a perfect crystal's. Glassy ones have 0.15 to 0.4 of it, and some lie between.", "The hybrid's gaps of these glasses can miss those of real films by about 2 eV either way. Silica's is 9.9 eV against a measured 8.9 (Afanas'ev and Stesmans, 2000), and MgO's barriers on GaN are 2.3 eV for holes and 0.1 for electrons, against a measured 1.2 and 2.8 (Supardan and colleagues, 2019)."], "quench_ps": 13.8, "partly_crystallised": false, "strongest_bragg_peak_of_the_cations": 0.336, "barriers_ev": {"electrons": 0.496, "holes": 2.426}, "r2scan_gap_at_one_k_point_ev": 2.597, "largest_force_left_ev_angstrom": 0.588, "structure_from_learned_potential": {"lattice_angstrom": [[9.228, 5.328, 0.0], [-9.228, 5.328, 0.0], [0.0, 0.0, 45.296]], "sites_fractional": [["Si", 0.9987, 0.5069, 0.6053], ["Si", 0.1712, 0.8421, 0.6065], ["Si", 0.0039, 0.0054, 0.6054], ["Si", 0.1677, 0.3384, 0.6041], ["Si", 0.3297, 0.671, 0.6056], ["Si", 0.3356, 0.1716, 0.6028], ["Si", 0.5004, 0.5077, 0.6063], ["Si", 0.67, 0.8377, 0.6045], ["Si", 0.5063, 0.0095, 0.6068], ["Si", 0.6687, 0.3389, 0.6051], ["Si", 0.8311, 0.6695, 0.606], ["Si", 0.8353, 0.1713, 0.6054], ["C", 0.1665, 0.6732, 0.5916], ["C", 0.3367, 0.0035, 0.591], ["C", 0.1674, 0.1714, 0.5903], ["C", 0.334, 0.5058, 0.5915], ["C", 0.5002, 0.8374, 0.5927], ["C", 0.5023, 0.3412, 0.5915], ["C", 0.6668, 0.6695, 0.591], ["C", 0.8365, 0.0047, 0.5911], ["C", 0.6698, 0.1724, 0.5912], ["C", 0.8335, 0.5054, 0.591], ["C", 0.0013, 0.8368, 0.5927], ["C", 0.0011, 0.3397, 0.5914], ["Si", 0.1666, 0.668, 0.5498], ["Si", 0.3339, 0.9999, 0.5496], ["Si", 0.1662, 0.1672, 0.5491], ["Si", 0.3336, 0.5011, 0.5496], ["Si", 0.4998, 0.8341, 0.5502], ["Si", 0.5008, 0.3353, 0.5496], ["Si", 0.6666, 0.6666, 0.5496], ["Si", 0.834, 0.0008, 0.5496], ["Si", 0.6671, 0.1675, 0.5497], ["Si", 0.8333, 0.5009, 0.5496], ["Si", 0.0001, 0.8337, 0.5501], ["Si", 0.9998, 0.3344, 0.5496], ["C", 0.1667, 0.5, 0.5356], ["C", 0.3333, 0.8333, 0.5356], ["C", 0.1667, 1.0, 0.5356], ["C", 0.3333, 0.3333, 0.5356], ["C", 0.5, 0.6667, 0.5356], ["C", 0.5, 0.1667, 0.5356], ["C", 0.6667, 0.5, 0.5356], ["C", 0.8333, 0.8333, 0.5356], ["C", 0.6667, 1.0, 0.5356], ["C", 0.8333, 0.3333, 0.5356], ["C", 0.0, 0.6667, 0.5356], ["C", 0.0, 0.1667, 0.5356], ["Si", 0.1667, 0.5, 0.4938], ["Si", 0.3333, 0.8333, 0.4938], ["Si", 0.1667, 1.0, 0.4938], ["Si", 0.3333, 0.3333, 0.4938], ["Si", 0.5, 0.6667, 0.4938], ["Si", 0.5, 0.1667, 0.4938], ["Si", 0.6667, 0.5, 0.4938], ["Si", 0.8333, 0.8333, 0.4938], ["Si", 0.6667, 1.0, 0.4938], ["Si", 0.8333, 0.3333, 0.4938], ["Si", 0.0, 0.6667, 0.4938], ["Si", 0.0, 0.1667, 0.4938], ["C", 0.1667, 0.6667, 0.4799], ["C", 0.3333, 0.0, 0.4799], ["C", 0.1667, 0.1667, 0.4799], ["C", 0.3333, 0.5, 0.4799], ["C", 0.5, 0.8333, 0.4799], ["C", 0.5, 0.3333, 0.4799], ["C", 0.6667, 0.6667, 0.4799], ["C", 0.8333, 0.0, 0.4799], ["C", 0.6667, 0.1667, 0.4799], ["C", 0.8333, 0.5, 0.4799], ["C", 0.0, 0.8333, 0.4799], ["C", 0.0, 0.3333, 0.4799], ["Si", 0.1667, 0.6667, 0.4382], ["Si", 0.3333, 0.0, 0.4382], ["Si", 0.1667, 0.1667, 0.4382], ["Si", 0.3333, 0.5, 0.4382], ["Si", 0.5, 0.8333, 0.4382], ["Si", 0.5, 0.3333, 0.4382], ["Si", 0.6667, 0.6667, 0.4382], ["Si", 0.8333, 0.0, 0.4382], ["Si", 0.6667, 0.1667, 0.4382], ["Si", 0.8333, 0.5, 0.4382], ["Si", 0.0, 0.8333, 0.4382], ["Si", 0.0, 0.3333, 0.4382], ["C", 1.0, 0.5, 0.4245], ["C", 0.1667, 0.8333, 0.4245], ["C", 0.0, 0.0, 0.4245], ["C", 0.1667, 0.3333, 0.4245], ["C", 0.3333, 0.6667, 0.4245], ["C", 0.3333, 0.1667, 0.4245], ["C", 0.5, 0.5, 0.4245], ["C", 0.6667, 0.8333, 0.4245], ["C", 0.5, 1.0, 0.4245], ["C", 0.6667, 0.3333, 0.4245], ["C", 0.8333, 0.6667, 0.4245], ["C", 0.8333, 0.1667, 0.4245], ["Si", 1.0, 0.5, 0.3827], ["Si", 0.1667, 0.8333, 0.3827], ["Si", 0.0, 0.0, 0.3827], ["Si", 0.1667, 0.3333, 0.3827], ["Si", 0.3333, 0.6667, 0.3827], ["Si", 0.3333, 0.1667, 0.3827], ["Si", 0.5, 0.5, 0.3827], ["Si", 0.6667, 0.8333, 0.3827], ["Si", 0.5, 1.0, 0.3827], ["Si", 0.6667, 0.3333, 0.3827], ["Si", 0.8333, 0.6667, 0.3827], ["Si", 0.8333, 0.1667, 0.3827], ["C", 0.1667, 0.6667, 0.3687], ["C", 0.3333, 0.0, 0.3687], ["C", 0.1667, 0.1667, 0.3687], ["C", 0.3333, 0.5, 0.3687], ["C", 0.5, 0.8333, 0.3687], ["C", 0.5, 0.3333, 0.3687], ["C", 0.6667, 0.6667, 0.3687], ["C", 0.8333, 0.0, 0.3687], ["C", 0.6667, 0.1667, 0.3687], ["C", 0.8333, 0.5, 0.3687], ["C", 0.0, 0.8333, 0.3687], ["C", 0.0, 0.3333, 0.3687], ["H", 0.1667, 0.6667, 0.3451], ["H", 0.3333, 0.0, 0.3451], ["H", 0.1667, 0.1667, 0.3451], ["H", 0.3333, 0.5, 0.3451], ["H", 0.5, 0.8333, 0.3451], ["H", 0.5, 0.3333, 0.3451], ["H", 0.6667, 0.6667, 0.3451], ["H", 0.8333, 0.0, 0.3451], ["H", 0.6667, 0.1667, 0.3451], ["H", 0.8333, 0.5, 0.3451], ["H", 0.0, 0.8333, 0.3451], ["H", 0.0, 0.3333, 0.3451], ["Si", 0.0023, 0.5017, 0.0004], ["Si", 0.1659, 0.833, 0.0011], ["Si", 0.002, 0.0012, 0.001], ["Si", 0.1653, 0.3303, 0.0003], ["Si", 0.3318, 0.6679, 0.0013], ["Si", 0.3316, 0.1691, 0.9999], ["Si", 0.5022, 0.5004, 0.001], ["Si", 0.6635, 0.8316, 0.9985], ["Si", 0.5039, 0.0067, 0.0009], ["Si", 0.6658, 0.3327, 0.999], ["Si", 0.836, 0.6706, 0.0003], ["Si", 0.8308, 0.1673, 0.9984], ["C", 0.1669, 0.6675, 0.0149], ["C", 0.3336, 0.0018, 0.0132], ["C", 0.1661, 0.1668, 0.0151], ["C", 0.3334, 0.5005, 0.0132], ["C", 0.4997, 0.8352, 0.0137], ["C", 0.5004, 0.3336, 0.0138], ["C", 0.6675, 0.6683, 0.0136], ["C", 0.8319, 0.9995, 0.0123], ["C", 0.6684, 0.1699, 0.0145], ["C", 0.8335, 0.501, 0.0128], ["C", 0.0012, 0.835, 0.0149], ["C", 0.9992, 0.333, 0.0132], ["Si", 0.1666, 0.6668, 0.0561], ["Si", 0.3334, 0.0005, 0.0554], ["Si", 0.1665, 0.1666, 0.056], ["Si", 0.3332, 0.4999, 0.0555], ["Si", 0.5003, 0.8339, 0.0555], ["Si", 0.5002, 0.3331, 0.0555], ["Si", 0.6671, 0.6673, 0.0554], ["Si", 0.8328, 0.9999, 0.0548], ["Si", 0.6673, 0.1675, 0.0556], ["Si", 0.8331, 0.4999, 0.0551], ["Si", 0.0002, 0.8337, 0.056], ["Si", 0.9994, 0.3328, 0.0552], ["C", 0.1667, 0.5, 0.0694], ["C", 0.3333, 0.8333, 0.0694], ["C", 0.1667, 1.0, 0.0694], ["C", 0.3333, 0.3333, 0.0694], ["C", 0.5, 0.6667, 0.0694], ["C", 0.5, 0.1667, 0.0694], ["C", 0.6667, 0.5, 0.0694], ["C", 0.8333, 0.8333, 0.0694], ["C", 0.6667, 1.0, 0.0694], ["C", 0.8333, 0.3333, 0.0694], ["C", 0.0, 0.6667, 0.0694], ["C", 0.0, 0.1667, 0.0694], ["Si", 0.1667, 0.5, 0.1112], ["Si", 0.3333, 0.8333, 0.1112], ["Si", 0.1667, 1.0, 0.1112], ["Si", 0.3333, 0.3333, 0.1112], ["Si", 0.5, 0.6667, 0.1112], ["Si", 0.5, 0.1667, 0.1112], ["Si", 0.6667, 0.5, 0.1112], ["Si", 0.8333, 0.8333, 0.1112], ["Si", 0.6667, 1.0, 0.1112], ["Si", 0.8333, 0.3333, 0.1112], ["Si", 0.0, 0.6667, 0.1112], ["Si", 0.0, 0.1667, 0.1112], ["C", 0.1667, 0.6667, 0.1251], ["C", 0.3333, 0.0, 0.1251], ["C", 0.1667, 0.1667, 0.1251], ["C", 0.3333, 0.5, 0.1251], ["C", 0.5, 0.8333, 0.1251], ["C", 0.5, 0.3333, 0.1251], ["C", 0.6667, 0.6667, 0.1251], ["C", 0.8333, 0.0, 0.1251], ["C", 0.6667, 0.1667, 0.1251], ["C", 0.8333, 0.5, 0.1251], ["C", 0.0, 0.8333, 0.1251], ["C", 0.0, 0.3333, 0.1251], ["Si", 0.1667, 0.6667, 0.1668], ["Si", 0.3333, 0.0, 0.1668], ["Si", 0.1667, 0.1667, 0.1668], ["Si", 0.3333, 0.5, 0.1668], ["Si", 0.5, 0.8333, 0.1668], ["Si", 0.5, 0.3333, 0.1668], ["Si", 0.6667, 0.6667, 0.1668], ["Si", 0.8333, 0.0, 0.1668], ["Si", 0.6667, 0.1667, 0.1668], ["Si", 0.8333, 0.5, 0.1668], ["Si", 0.0, 0.8333, 0.1668], ["Si", 0.0, 0.3333, 0.1668], ["C", 1.0, 0.5, 0.1805], ["C", 0.1667, 0.8333, 0.1805], ["C", 0.0, 0.0, 0.1805], ["C", 0.1667, 0.3333, 0.1805], ["C", 0.3333, 0.6667, 0.1805], ["C", 0.3333, 0.1667, 0.1805], ["C", 0.5, 0.5, 0.1805], ["C", 0.6667, 0.8333, 0.1805], ["C", 0.5, 1.0, 0.1805], ["C", 0.6667, 0.3333, 0.1805], ["C", 0.8333, 0.6667, 0.1805], ["C", 0.8333, 0.1667, 0.1805], ["Si", 1.0, 0.5, 0.2223], ["Si", 0.1667, 0.8333, 0.2223], ["Si", 0.0, 0.0, 0.2223], ["Si", 0.1667, 0.3333, 0.2223], ["Si", 0.3333, 0.6667, 0.2223], ["Si", 0.3333, 0.1667, 0.2223], ["Si", 0.5, 0.5, 0.2223], ["Si", 0.6667, 0.8333, 0.2223], ["Si", 0.5, 1.0, 0.2223], ["Si", 0.6667, 0.3333, 0.2223], ["Si", 0.8333, 0.6667, 0.2223], ["Si", 0.8333, 0.1667, 0.2223], ["C", 0.1667, 0.6667, 0.2363], ["C", 0.3333, 0.0, 0.2363], ["C", 0.1667, 0.1667, 0.2363], ["C", 0.3333, 0.5, 0.2363], ["C", 0.5, 0.8333, 0.2363], ["C", 0.5, 0.3333, 0.2363], ["C", 0.6667, 0.6667, 0.2363], ["C", 0.8333, 0.0, 0.2363], ["C", 0.6667, 0.1667, 0.2363], ["C", 0.8333, 0.5, 0.2363], ["C", 0.0, 0.8333, 0.2363], ["C", 0.0, 0.3333, 0.2363], ["H", 0.1667, 0.6667, 0.2599], ["H", 0.3333, 0.0, 0.2599], ["H", 0.1667, 0.1667, 0.2599], ["H", 0.3333, 0.5, 0.2599], ["H", 0.5, 0.8333, 0.2599], ["H", 0.5, 0.3333, 0.2599], ["H", 0.6667, 0.6667, 0.2599], ["H", 0.8333, 0.0, 0.2599], ["H", 0.6667, 0.1667, 0.2599], ["H", 0.8333, 0.5, 0.2599], ["H", 0.0, 0.8333, 0.2599], ["H", 0.0, 0.3333, 0.2599], ["O", 0.9385, 0.9999, 0.7543], ["O", 0.2622, 0.761, 0.868], ["O", 0.0319, 0.6893, 0.9156], ["Ta", 0.6932, 0.732, 0.6741], ["O", 0.2432, 0.4837, 0.6964], ["O", 0.3381, 0.3091, 0.913], ["Ga", 0.8946, 0.2745, 0.7837], ["O", 0.5462, 0.135, 0.9053], ["O", 0.2778, 0.2956, 0.8003], ["Ta", 0.1697, 0.1735, 0.9368], ["O", 0.7267, 0.8567, 0.861], ["Ta", 0.7975, 0.0458, 0.7208], ["O", 0.2826, 0.7768, 0.698], ["O", 0.0272, 0.5185, 0.9644], ["Ta", 0.2127, 0.8553, 0.734], ["O", 0.1312, 0.9064, 0.7021], ["O", 0.0018, 0.1853, 0.7999], ["O", 0.1687, 0.3401, 0.6408], ["O", 0.4201, 0.1048, 0.6899], ["Ga", 0.3338, 0.5147, 0.6619], ["O", 0.5214, 0.0232, 0.6422], ["O", 0.0214, 0.0196, 0.6418], ["O", 0.8196, 0.1679, 0.9627], ["O", 0.0378, 0.1984, 0.9122], ["O", 0.2127, 0.0068, 0.7585], ["O", 0.1452, 0.491, 0.9113], ["Ta", 0.1587, 0.642, 0.8363], ["O", 0.6001, 0.922, 0.9101], ["Ta", 0.17, 0.364, 0.818], ["O", 0.8337, 0.1911, 0.7482], ["O", 0.3322, 0.0336, 0.8617], ["O", 0.5312, 0.6217, 0.9048], ["O", 0.7289, 0.9032, 0.805], ["O", 0.4938, 0.5259, 0.6429], ["O", 0.9929, 0.6077, 0.6914], ["O", 0.6332, 0.0217, 0.6995], ["Ta", 0.1219, 0.1167, 0.7738], ["O", 0.661, 0.4449, 0.9084], ["Ga", 0.602, 0.1552, 0.6727], ["Ga", 0.6465, 0.2827, 0.8126], ["O", 0.1644, 0.3114, 0.9647], ["O", 0.1254, 0.0147, 0.8121], ["O", 0.9943, 0.5259, 0.6414], ["O", 0.3278, 0.6785, 0.9642], ["O", 0.9679, 0.1892, 0.6974], ["O", 0.2067, 0.1904, 0.687], ["O", 0.8474, 0.1721, 0.6412], ["O", 0.8019, 0.6978, 0.7771], ["O", 0.6835, 0.8329, 0.64], ["O", 0.7784, 0.409, 0.7841], ["Ta", 0.9102, 0.6106, 0.7833], ["O", 0.6578, 0.8709, 0.7423], ["O", 0.8179, 0.8942, 0.6951], ["O", 0.6664, 0.3564, 0.8485], ["Ta", 0.5136, 0.458, 0.9249], ["O", 0.3025, 0.6544, 0.6423], ["Ga", 0.1563, 0.6839, 0.6664], ["Ta", 0.8167, 0.4982, 0.6725], ["O", 0.46, 0.1575, 0.8027], ["O", 0.677, 0.3457, 0.6409], ["O", 0.0621, 0.692, 0.7556], ["O", 0.7348, 0.1679, 0.8097], ["O", 0.814, 0.6598, 0.6424], ["O", 0.1509, 0.8181, 0.9648], ["O", 0.338, 0.8254, 0.9205], ["Ta", 0.1575, 0.6357, 0.9344], ["O", 0.1454, 0.9992, 0.9182], ["O", 0.6579, 0.3233, 0.963], ["O", 0.8617, 0.1538, 0.8615], ["O", 0.0192, 0.0011, 0.9644], ["O", 0.1835, 0.2687, 0.7477], ["Ta", 0.0048, 0.8264, 0.9373], ["O", 0.181, 0.8515, 0.6436], ["O", 0.2639, 0.8307, 0.812], ["O", 0.9884, 0.6575, 0.8204], ["Ga", 0.7666, 0.8464, 0.7703], ["O", 0.0273, 0.4801, 0.86], ["Ta", 0.6861, 0.8131, 0.8992], ["Ga", 0.493, 0.8491, 0.947], ["O", 0.2847, 0.5723, 0.8262], ["O", 0.8261, 0.3013, 0.9066], ["Ga", 0.6909, 0.1972, 0.9405], ["Ga", 0.6829, 0.3139, 0.885], ["Ta", 0.2942, 0.0127, 0.82], ["O", 0.6381, 0.8182, 0.9624], ["O", 0.3189, 0.1753, 0.9643], ["Ga", 0.1639, 0.3055, 0.7102], ["O", 0.1448, 0.3119, 0.8577], ["O", 0.7123, 0.5769, 0.6923], ["O", 0.0503, 0.4434, 0.7983], ["O", 0.8529, 0.6944, 0.9645], ["Ga", 0.4717, 0.832, 0.7118], ["Ta", 0.246, 0.0519, 0.6727], ["Ta", 0.4202, 0.948, 0.8846], ["O", 0.7432, 0.3204, 0.6916], ["Ga", 0.0036, 0.1699, 0.6581], ["O", 0.5462, 0.9644, 0.853], ["Ta", 0.0033, 0.3176, 0.8854], ["Ta", 0.7268, 0.017, 0.835], ["O", 0.3947, 0.8851, 0.7444], ["O", 0.853, 0.831, 0.9144], ["O", 0.3332, 0.1634, 0.638], ["O", 0.5106, 0.5001, 0.9646], ["O", 0.5207, 0.7077, 0.6909], ["O", 0.5197, 0.017, 0.9643]]}, "structure_after_r2scan": {"lattice_angstrom": [[9.228, 5.328, 0.0], [-9.228, 5.328, 0.0], [0.0, 0.0, 45.296]], "sites_fractional": [["Si", 0.9978, 0.502, 0.6044], ["Si", 0.1714, 0.8385, 0.6058], ["Si", 0.002, 0.0012, 0.6052], ["Si", 0.167, 0.3331, 0.6045], ["Si", 0.3294, 0.6638, 0.6052], ["Si", 0.3347, 0.1662, 0.6032], ["Si", 0.4988, 0.5015, 0.6057], ["Si", 0.6689, 0.8323, 0.6048], ["Si", 0.5055, 0.0041, 0.6063], ["Si", 0.6695, 0.3366, 0.6046], ["Si", 0.8309, 0.665, 0.6054], ["Si", 0.8321, 0.1667, 0.6051], ["C", 0.1666, 0.6691, 0.5916], ["C", 0.3367, 0.0001, 0.5909], ["C", 0.1675, 0.1675, 0.5905], ["C", 0.3329, 0.5, 0.5913], ["C", 0.4995, 0.8324, 0.5927], ["C", 0.5013, 0.3361, 0.5917], ["C", 0.6659, 0.6652, 0.5909], ["C", 0.8341, 0.0005, 0.5912], ["C", 0.6683, 0.169, 0.5911], ["C", 0.8338, 0.5022, 0.5904], ["C", 0.0008, 0.8332, 0.5926], ["C", 0.0002, 0.3349, 0.5916], ["Si", 0.1667, 0.6675, 0.5496], ["Si", 0.334, 0.9994, 0.5495], ["Si", 0.1665, 0.1667, 0.5493], ["Si", 0.3334, 0.4999, 0.5495], ["Si", 0.4996, 0.8331, 0.5502], ["Si", 0.5005, 0.3343, 0.5497], ["Si", 0.6664, 0.6659, 0.5495], ["Si", 0.8335, 0.0001, 0.5496], ["Si", 0.6669, 0.1669, 0.5496], ["Si", 0.8333, 0.5005, 0.5492], ["Si", 0.0001, 0.8331, 0.55], ["Si", 0.9997, 0.3334, 0.5496], ["C", 0.1667, 0.5, 0.5356], ["C", 0.3333, 0.8333, 0.5356], ["C", 0.1667, 1.0, 0.5356], ["C", 0.3333, 0.3333, 0.5356], ["C", 0.5, 0.6667, 0.5356], ["C", 0.5, 0.1667, 0.5356], ["C", 0.6667, 0.5, 0.5356], ["C", 0.8333, 0.8333, 0.5356], ["C", 0.6667, 1.0, 0.5356], ["C", 0.8333, 0.3333, 0.5356], ["C", 0.0, 0.6667, 0.5356], ["C", 0.0, 0.1667, 0.5356], ["Si", 0.1667, 0.5, 0.4938], ["Si", 0.3333, 0.8333, 0.4938], ["Si", 0.1667, 1.0, 0.4938], ["Si", 0.3333, 0.3333, 0.4938], ["Si", 0.5, 0.6667, 0.4938], ["Si", 0.5, 0.1667, 0.4938], ["Si", 0.6667, 0.5, 0.4938], ["Si", 0.8333, 0.8333, 0.4938], ["Si", 0.6667, 1.0, 0.4938], ["Si", 0.8333, 0.3333, 0.4938], ["Si", 0.0, 0.6667, 0.4938], ["Si", 0.0, 0.1667, 0.4938], ["C", 0.1667, 0.6667, 0.4799], ["C", 0.3333, 0.0, 0.4799], ["C", 0.1667, 0.1667, 0.4799], ["C", 0.3333, 0.5, 0.4799], ["C", 0.5, 0.8333, 0.4799], ["C", 0.5, 0.3333, 0.4799], ["C", 0.6667, 0.6667, 0.4799], ["C", 0.8333, 0.0, 0.4799], ["C", 0.6667, 0.1667, 0.4799], ["C", 0.8333, 0.5, 0.4799], ["C", 0.0, 0.8333, 0.4799], ["C", 0.0, 0.3333, 0.4799], ["Si", 0.1667, 0.6667, 0.4382], ["Si", 0.3333, 0.0, 0.4382], ["Si", 0.1667, 0.1667, 0.4382], ["Si", 0.3333, 0.5, 0.4382], ["Si", 0.5, 0.8333, 0.4382], ["Si", 0.5, 0.3333, 0.4382], ["Si", 0.6667, 0.6667, 0.4382], ["Si", 0.8333, 0.0, 0.4382], ["Si", 0.6667, 0.1667, 0.4382], ["Si", 0.8333, 0.5, 0.4382], ["Si", 0.0, 0.8333, 0.4382], ["Si", 0.0, 0.3333, 0.4382], ["C", 1.0, 0.5, 0.4245], ["C", 0.1667, 0.8333, 0.4245], ["C", 0.0, 0.0, 0.4245], ["C", 0.1667, 0.3333, 0.4245], ["C", 0.3333, 0.6667, 0.4245], ["C", 0.3333, 0.1667, 0.4245], ["C", 0.5, 0.5, 0.4245], ["C", 0.6667, 0.8333, 0.4245], ["C", 0.5, 1.0, 0.4245], ["C", 0.6667, 0.3333, 0.4245], ["C", 0.8333, 0.6667, 0.4245], ["C", 0.8333, 0.1667, 0.4245], ["Si", 1.0, 0.5, 0.3827], ["Si", 0.1667, 0.8333, 0.3827], ["Si", 0.0, 0.0, 0.3827], ["Si", 0.1667, 0.3333, 0.3827], ["Si", 0.3333, 0.6667, 0.3827], ["Si", 0.3333, 0.1667, 0.3827], ["Si", 0.5, 0.5, 0.3827], ["Si", 0.6667, 0.8333, 0.3827], ["Si", 0.5, 1.0, 0.3827], ["Si", 0.6667, 0.3333, 0.3827], ["Si", 0.8333, 0.6667, 0.3827], ["Si", 0.8333, 0.1667, 0.3827], ["C", 0.1667, 0.6667, 0.3687], ["C", 0.3333, 0.0, 0.3687], ["C", 0.1667, 0.1667, 0.3687], ["C", 0.3333, 0.5, 0.3687], ["C", 0.5, 0.8333, 0.3687], ["C", 0.5, 0.3333, 0.3687], ["C", 0.6667, 0.6667, 0.3687], ["C", 0.8333, 0.0, 0.3687], ["C", 0.6667, 0.1667, 0.3687], ["C", 0.8333, 0.5, 0.3687], ["C", 0.0, 0.8333, 0.3687], ["C", 0.0, 0.3333, 0.3687], ["H", 0.1667, 0.6667, 0.3451], ["H", 0.3333, 0.0, 0.3451], ["H", 0.1667, 0.1667, 0.3451], ["H", 0.3333, 0.5, 0.3451], ["H", 0.5, 0.8333, 0.3451], ["H", 0.5, 0.3333, 0.3451], ["H", 0.6667, 0.6667, 0.3451], ["H", 0.8333, 0.0, 0.3451], ["H", 0.6667, 0.1667, 0.3451], ["H", 0.8333, 0.5, 0.3451], ["H", 0.0, 0.8333, 0.3451], ["H", 0.0, 0.3333, 0.3451], ["Si", 0.0013, 0.4999, 0.0009], ["Si", 0.1648, 0.831, 0.0006], ["Si", 0.0026, 0.9994, 0.0013], ["Si", 0.1651, 0.329, 0.0003], ["Si", 0.3292, 0.6646, 0.0002], ["Si", 0.3362, 0.1726, 0.9994], ["Si", 0.5032, 0.5019, 0.0015], ["Si", 0.6619, 0.8303, 0.9978], ["Si", 0.5039, 0.0039, 0.9991], ["Si", 0.6643, 0.3331, 0.0004], ["Si", 0.8353, 0.6705, 0.0005], ["Si", 0.8344, 0.1682, 0.9997], ["C", 0.1664, 0.6664, 0.0147], ["C", 0.3348, 0.0021, 0.0118], ["C", 0.1683, 0.1661, 0.0146], ["C", 0.3328, 0.4995, 0.0132], ["C", 0.4977, 0.8336, 0.0129], ["C", 0.5008, 0.3343, 0.0147], ["C", 0.6681, 0.6695, 0.0139], ["C", 0.8322, 0.9984, 0.0123], ["C", 0.6673, 0.1679, 0.0139], ["C", 0.8328, 0.5001, 0.013], ["C", 0.0014, 0.8338, 0.0151], ["C", 0.0008, 0.3331, 0.014], ["Si", 0.1667, 0.6666, 0.0559], ["Si", 0.3337, 0.0005, 0.0549], ["Si", 0.1672, 0.1665, 0.0558], ["Si", 0.3329, 0.4999, 0.0554], ["Si", 0.4995, 0.8335, 0.0551], ["Si", 0.5, 0.3331, 0.0559], ["Si", 0.6673, 0.6678, 0.0555], ["Si", 0.8327, 0.9992, 0.0549], ["Si", 0.6665, 0.1667, 0.0555], ["Si", 0.833, 0.4998, 0.0553], ["Si", 0.0002, 0.8334, 0.0561], ["Si", 0.0001, 0.3331, 0.0556], ["C", 0.1667, 0.5, 0.0694], ["C", 0.3333, 0.8333, 0.0694], ["C", 0.1667, 1.0, 0.0694], ["C", 0.3333, 0.3333, 0.0694], ["C", 0.5, 0.6667, 0.0694], ["C", 0.5, 0.1667, 0.0694], ["C", 0.6667, 0.5, 0.0694], ["C", 0.8333, 0.8333, 0.0694], ["C", 0.6667, 1.0, 0.0694], ["C", 0.8333, 0.3333, 0.0694], ["C", 0.0, 0.6667, 0.0694], ["C", 0.0, 0.1667, 0.0694], ["Si", 0.1667, 0.5, 0.1112], ["Si", 0.3333, 0.8333, 0.1112], ["Si", 0.1667, 1.0, 0.1112], ["Si", 0.3333, 0.3333, 0.1112], ["Si", 0.5, 0.6667, 0.1112], ["Si", 0.5, 0.1667, 0.1112], ["Si", 0.6667, 0.5, 0.1112], ["Si", 0.8333, 0.8333, 0.1112], ["Si", 0.6667, 1.0, 0.1112], ["Si", 0.8333, 0.3333, 0.1112], ["Si", 0.0, 0.6667, 0.1112], ["Si", 0.0, 0.1667, 0.1112], ["C", 0.1667, 0.6667, 0.1251], ["C", 0.3333, 0.0, 0.1251], ["C", 0.1667, 0.1667, 0.1251], ["C", 0.3333, 0.5, 0.1251], ["C", 0.5, 0.8333, 0.1251], ["C", 0.5, 0.3333, 0.1251], ["C", 0.6667, 0.6667, 0.1251], ["C", 0.8333, 0.0, 0.1251], ["C", 0.6667, 0.1667, 0.1251], ["C", 0.8333, 0.5, 0.1251], ["C", 0.0, 0.8333, 0.1251], ["C", 0.0, 0.3333, 0.1251], ["Si", 0.1667, 0.6667, 0.1668], ["Si", 0.3333, 0.0, 0.1668], ["Si", 0.1667, 0.1667, 0.1668], ["Si", 0.3333, 0.5, 0.1668], ["Si", 0.5, 0.8333, 0.1668], ["Si", 0.5, 0.3333, 0.1668], ["Si", 0.6667, 0.6667, 0.1668], ["Si", 0.8333, 0.0, 0.1668], ["Si", 0.6667, 0.1667, 0.1668], ["Si", 0.8333, 0.5, 0.1668], ["Si", 0.0, 0.8333, 0.1668], ["Si", 0.0, 0.3333, 0.1668], ["C", 1.0, 0.5, 0.1805], ["C", 0.1667, 0.8333, 0.1805], ["C", 0.0, 0.0, 0.1805], ["C", 0.1667, 0.3333, 0.1805], ["C", 0.3333, 0.6667, 0.1805], ["C", 0.3333, 0.1667, 0.1805], ["C", 0.5, 0.5, 0.1805], ["C", 0.6667, 0.8333, 0.1805], ["C", 0.5, 1.0, 0.1805], ["C", 0.6667, 0.3333, 0.1805], ["C", 0.8333, 0.6667, 0.1805], ["C", 0.8333, 0.1667, 0.1805], ["Si", 1.0, 0.5, 0.2223], ["Si", 0.1667, 0.8333, 0.2223], ["Si", 0.0, 0.0, 0.2223], ["Si", 0.1667, 0.3333, 0.2223], ["Si", 0.3333, 0.6667, 0.2223], ["Si", 0.3333, 0.1667, 0.2223], ["Si", 0.5, 0.5, 0.2223], ["Si", 0.6667, 0.8333, 0.2223], ["Si", 0.5, 1.0, 0.2223], ["Si", 0.6667, 0.3333, 0.2223], ["Si", 0.8333, 0.6667, 0.2223], ["Si", 0.8333, 0.1667, 0.2223], ["C", 0.1667, 0.6667, 0.2363], ["C", 0.3333, 0.0, 0.2363], ["C", 0.1667, 0.1667, 0.2363], ["C", 0.3333, 0.5, 0.2363], ["C", 0.5, 0.8333, 0.2363], ["C", 0.5, 0.3333, 0.2363], ["C", 0.6667, 0.6667, 0.2363], ["C", 0.8333, 0.0, 0.2363], ["C", 0.6667, 0.1667, 0.2363], ["C", 0.8333, 0.5, 0.2363], ["C", 0.0, 0.8333, 0.2363], ["C", 0.0, 0.3333, 0.2363], ["H", 0.1667, 0.6667, 0.2599], ["H", 0.3333, 0.0, 0.2599], ["H", 0.1667, 0.1667, 0.2599], ["H", 0.3333, 0.5, 0.2599], ["H", 0.5, 0.8333, 0.2599], ["H", 0.5, 0.3333, 0.2599], ["H", 0.6667, 0.6667, 0.2599], ["H", 0.8333, 0.0, 0.2599], ["H", 0.6667, 0.1667, 0.2599], ["H", 0.8333, 0.5, 0.2599], ["H", 0.0, 0.8333, 0.2599], ["H", 0.0, 0.3333, 0.2599], ["O", 0.8992, 0.9254, 0.753], ["O", 0.2145, 0.6774, 0.8638], ["O", 0.0131, 0.6691, 0.9159], ["Ta", 0.68, 0.6931, 0.6709], ["O", 0.2249, 0.4459, 0.6983], ["O", 0.3215, 0.2987, 0.9138], ["Ga", 0.862, 0.2069, 0.7847], ["O", 0.4901, 0.0555, 0.8953], ["O", 0.2438, 0.2148, 0.8002], ["Ta", 0.1546, 0.1653, 0.936], ["O", 0.6971, 0.7828, 0.8621], ["Ta", 0.7946, 0.9958, 0.7205], ["O", 0.2833, 0.7477, 0.6945], ["O", 0.0155, 0.5056, 0.9648], ["Ta", 0.1694, 0.7724, 0.7285], ["O", 0.1493, 0.8996, 0.7031], ["O", 0.9682, 0.111, 0.8005], ["O", 0.165, 0.3304, 0.6414], ["O", 0.4495, 0.1011, 0.691], ["Ga", 0.3346, 0.507, 0.6651], ["O", 0.5205, 0.0138, 0.6418], ["O", 0.0126, 0.0133, 0.6413], ["O", 0.8315, 0.1771, 0.9641], ["O", 0.0099, 0.1635, 0.9136], ["O", 0.1733, 0.9204, 0.762], ["O", 0.0963, 0.4486, 0.9096], ["Ta", 0.1231, 0.5646, 0.831], ["O", 0.5568, 0.8425, 0.9066], ["Ta", 0.1408, 0.2877, 0.8184], ["O", 0.8255, 0.138, 0.7476], ["O", 0.2939, 0.9442, 0.8499], ["O", 0.5605, 0.5584, 0.9109], ["O", 0.6975, 0.8252, 0.8039], ["O", 0.4921, 0.5155, 0.6426], ["O", 0.0052, 0.6114, 0.6919], ["O", 0.6304, 0.9803, 0.6993], ["Ta", 0.0825, 0.0407, 0.7741], ["O", 0.6164, 0.3475, 0.9089], ["Ga", 0.6203, 0.1234, 0.6739], ["Ga", 0.6091, 0.1975, 0.8098], ["O", 0.1598, 0.3056, 0.9646], ["O", 0.0846, 0.9387, 0.8112], ["O", 0.9935, 0.5186, 0.641], ["O", 0.3183, 0.6678, 0.9631], ["O", 0.9624, 0.1423, 0.6969], ["O", 0.2373, 0.1829, 0.6898], ["O", 0.838, 0.1658, 0.6414], ["O", 0.7484, 0.6147, 0.7734], ["O", 0.6796, 0.8192, 0.6404], ["O", 0.7488, 0.3274, 0.7818], ["Ta", 0.8631, 0.5331, 0.7797], ["O", 0.6255, 0.8172, 0.7404], ["O", 0.8028, 0.8431, 0.6949], ["O", 0.6358, 0.2866, 0.8443], ["Ta", 0.4984, 0.3766, 0.9339], ["O", 0.2991, 0.6375, 0.6417], ["Ga", 0.1571, 0.6738, 0.6625], ["Ta", 0.8207, 0.4777, 0.672], ["O", 0.4301, 0.0779, 0.7961], ["O", 0.6871, 0.3512, 0.6403], ["O", 0.0131, 0.6129, 0.7522], ["O", 0.7038, 0.0888, 0.8093], ["O", 0.8132, 0.6503, 0.642], ["O", 0.1493, 0.8141, 0.9645], ["O", 0.3071, 0.7833, 0.9168], ["Ta", 0.1357, 0.6046, 0.9321], ["O", 0.1485, 0.994, 0.9192], ["O", 0.6465, 0.3197, 0.9635], ["O", 0.8221, 0.0866, 0.8623], ["O", 0.0243, 0.9983, 0.9651], ["O", 0.1453, 0.1926, 0.7477], ["Ta", 0.0037, 0.819, 0.9371], ["O", 0.1855, 0.8457, 0.643], ["O", 0.2268, 0.7381, 0.8056], ["O", 0.951, 0.5829, 0.8157], ["Ga", 0.7216, 0.7695, 0.7679], ["O", 0.9797, 0.4055, 0.8565], ["Ta", 0.6678, 0.7519, 0.9018], ["Ga", 0.4787, 0.8326, 0.9442], ["O", 0.2547, 0.4944, 0.8254], ["O", 0.7805, 0.2331, 0.9053], ["Ga", 0.7014, 0.1995, 0.9433], ["Ga", 0.6302, 0.2321, 0.881], ["Ta", 0.2525, 0.9242, 0.8077], ["O", 0.6332, 0.8171, 0.962], ["O", 0.3456, 0.1985, 0.9628], ["Ga", 0.1578, 0.268, 0.7118], ["O", 0.1049, 0.2411, 0.8585], ["O", 0.7016, 0.5392, 0.6904], ["O", 0.0262, 0.3714, 0.7983], ["O", 0.8519, 0.6911, 0.9648], ["Ga", 0.4633, 0.7902, 0.7136], ["Ta", 0.2756, 0.0481, 0.6744], ["Ta", 0.379, 0.8747, 0.877], ["O", 0.7644, 0.2995, 0.6895], ["Ga", 0.9961, 0.1624, 0.6568], ["O", 0.5116, 0.8784, 0.8481], ["Ta", 0.9616, 0.2604, 0.883], ["Ta", 0.6993, 0.9354, 0.8352], ["O", 0.347, 0.8091, 0.7441], ["O", 0.8556, 0.8331, 0.9156], ["O", 0.3349, 0.1544, 0.6386], ["O", 0.5155, 0.5, 0.9659], ["O", 0.5008, 0.6637, 0.6887], ["O", 0.5238, 0.0124, 0.9616]]}, "definitions": "The barrier for holes is the channel's valence edge less the insulator's, and that for electrons is the insulator's conduction edge less the channel's. By our own rule, the glass's valence edge passes over one filled level for every 20 anions, which in oxides usually puts it 0.2 to 0.7 eV under the highest, and with nitrogen can put it further. Its conduction edge passes over up to as many empty levels that are spread over fewer than ten atoms.", "run_times": ["r²SCAN and HSE06 on the channel's crystal (8 atoms): 8 s on 16 vCPUs (Intel Xeon).", "melt, quench and vibrations of the glass with PET-MAD, 6 runs (105 atoms): 2,636 to 2,889 s each on 4 vCPUs (AMD EPYC).", "r²SCAN relaxation of the glass in the DFT code, 6 runs (105 atoms): 192 to 932 s each on 16 vCPUs (AMD EPYC, Intel Xeon).", "levels of the glass in the DFT code, once with HSE06 and twice with dielectric-dependent PBE0, 6 runs (105 atoms): 303 to 545 s each on 16 vCPUs (AMD EPYC, Intel Xeon).", "melt and quench of the insulator on the channel with PET-MAD, 10 runs (273 atoms): 771 to 1,525 s each on 16 vCPUs (AMD EPYC, Intel Xeon).", "r²SCAN relaxation of the stack in the DFT code, 10 runs (369 atoms): 169 to 576 s each on 16 vCPUs (AMD EPYC, Intel Xeon)."]}